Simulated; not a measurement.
{"material": "amorphous SiO₂/largely crystalline HfO₂ with an oxide layer of 75% Pb and 25% Ce", "family": "dipole layers between amorphous silica and largely crystalline hafnia", "design": {"dopant": "Pb", "codopant": "Ce", "share": 25}, "added_cations_1e14_per_cm2": {"Ce": 1.81, "Pb": 5.44}, "method": "Learned potentials made this structure. NEP89 quenched the two films, and PET-MAD relaxed them, and then, with every mass set to 25 u, melted the middle of the stack at 5000 K, held it at 3200 K for 4.5 ps, cooled it to 1400 K in 9 ps and then to 100 K, and relaxed it. r²SCAN at 500 eV (PAW, Γ point, dipole correction) then relaxed it for up to 12 steps, towards 0.12 eV/Å. Atoms tagged 0 stayed where the potentials put them, and those tagged 2 moved as one body. The undoped stacks' and crystalline oxides' values were calculated beforehand in the DFT code, with the same PAW files. A threshold shift is the vacuum step of a blank, which is the same stack with a layer of HfO₂, less this stack's.", "check_against_measurements": "This method missed its check: for six elements, differences between mean shifts were 0.32 V off, where 0.25 was allowed and predicting no change gives 0.44. That supports a large change's direction, and not its size. The other quantities are unchecked. No measured shift was compared for Ce. No measured shift was compared for Pb.", "limits": "There is no silicon channel, gate metal or fixed charge, and the layer was put at the interface by hand. The potentials have no explicit long-range electrostatics. PET-MAD's energies favour large dipoles more than r²SCAN's do, so it probably exaggerates differences between layers. The slab's free faces can set its gap. The melt's height is fixed by an assumed volume for each oxide, which the added thickness mostly repeats.", "note": "This is one small glass. Its step scatters from glass to glass by 0.6 to 1.2 V, depending on the layer, so only the mean of many is a prediction. A state's shares are as the DFT code divides it among the atoms, and another division would give other shares.", "zero_of_the_shifts": "The blank only adds HfO₂ to HfO₂, which should shift nothing, yet its vacuum step lies 0.26 ± 0.05 V from that of the stack with no layer, for an unknown cause. So the zero of these shifts is unsure by about that much, and those from the blank were mostly more negative than the measured ones.", "threshold_shift_of_all_cells_V": {"mean": -0.707, "standard_error": 0.065, "cells": 122, "mean_from_the_stack_with_no_layer": -0.448}, "r2SCAN": {"vacuum_step_hafnia_less_silica_eV": -0.552, "slab_gap_eV": 1.486, "highest_filled_state_shares": {"Si": 0.02, "O": 0.72, "Hf": 0.02, "Pb": 0.24, "Ce": 0.01}, "lowest_empty_state_shares": {"Si": 0.0, "O": 0.03, "Hf": 0.0, "Pb": 0.0, "Ce": 0.96}, "threshold_shift_V": -0.988, "largest_force_left_eV_per_angstrom": 0.119, "dopants": {"Ce": {"effective_coordination_number": 6.19, "oxygen_bond_angstrom": 2.288, "share_of_its_oxygens_on_Si": 0.14, "share_of_its_oxygens_on_Hf": 0.93}, "Pb": {"effective_coordination_number": 3.36, "oxygen_bond_angstrom": 2.343, "share_of_its_oxygens_on_Si": 0.5, "share_of_its_oxygens_on_Hf": 0.62}}, "Si_O_Si_bridges": 44, "oxygens_on_one_Si": 8, "O_O_bonds": 0}, "structure_from_the_learned_potentials": {"cell_angstrom": [10.5, 10.5, 30.0], "elements": "Si O Si O O O O Si Si Si O Si Si O O O O O Si O O O Si Si O O Si O O Si Si O Si O O O O O Si O O Si O O O O O Si Si O O O O Si Si O O O O O O Si Si O O O O Si O Si O O O Hf Hf O Hf Hf O Hf Hf O O O O O O O O O Hf Hf Hf O O O O O O O Hf Hf Hf Hf O O O O Hf O O O Hf O O Hf O O O O O Hf O O O O O Hf O O O O Hf O Hf Hf Hf Hf O O O O O Hf Pb O O Pb O Pb Pb O O O O Pb O O Pb O Ce Ce", "tags": "111110010000110110011101010101100001001110000101001011000001110010111011222111211211211111222111121211121212111112122212112122121112111112111221111111111111111111", "positions_angstrom": [[6.531, 6.923, 9.85], [6.774, 1.859, 12.509], [1.907, 4.363, 10.705], [3.33, 8.991, 12.656], [7.252, 0.672, 9.972], [4.228, 0.771, 6.158], [3.615, 0.023, 8.513], [10.249, 6.234, 10.279], [8.544, 1.323, 6.274], [1.654, 8.799, 6.779], [7.317, 7.693, 6.256], [6.32, 3.353, 6.31], [5.529, 4.93, 15.438], [7.347, 3.438, 10.103], [10.498, 6.438, 8.7], [6.753, 5.857, 11.067], [9.188, 5.06, 10.509], [3.289, 8.769, 6.609], [4.272, 9.977, 7.128], [5.333, 10.367, 11.649], [0.577, 0.995, 12.64], [2.537, 8.102, 15.744], [1.027, 1.058, 5.99], [5.962, 3.154, 9.304], [3.034, 5.487, 8.175], [5.193, 2.139, 10.304], [7.544, 6.204, 6.898], [9.794, 7.582, 11.009], [8.376, 9.32, 8.139], [4.108, 10.383, 12.771], [7.788, 4.613, 11.115], [3.107, 3.1, 7.285], [0.102, 6.146, 7.12], [7.594, 2.522, 5.726], [7.888, 10.376, 5.858], [7.917, 4.157, 12.665], [9.104, 5.886, 6.591], [1.35, 9.315, 8.32], [1.764, 1.451, 11.703], [9.408, 10.032, 10.273], [1.034, 5.673, 11.09], [2.081, 4.222, 7.82], [1.308, 1.248, 7.595], [0.946, 4.78, 6.812], [2.177, 1.953, 5.212], [1.743, 3.11, 11.685], [8.712, 1.345, 7.919], [6.196, 1.127, 11.128], [7.343, 9.203, 6.859], [6.665, 4.953, 6.318], [0.285, 9.087, 14.974], [1.139, 9.95, 5.732], [3.192, 1.174, 12.437], [4.103, 5.599, 9.396], [8.544, 0.18, 9.043], [5.803, 9.532, 7.25], [6.145, 2.661, 7.789], [0.892, 7.412, 6.47], [7.179, 6.339, 8.477], [6.888, 5.59, 16.034], [1.455, 3.787, 9.248], [7.15, 3.05, 13.593], [2.012, 0.276, 8.707], [4.918, 3.121, 5.474], [3.392, 5.013, 10.732], [10.025, 1.533, 5.63], [1.742, 0.837, 10.188], [8.681, 8.772, 11.096], [5.244, 4.546, 9.065], [3.613, 2.255, 5.984], [4.901, 7.01, 9.611], [7.286, 8.26, 10.348], [2.078, 9.573, 22.94], [9.084, 7.901, 24.07], [0.345, 5.465, 22.461], [9.238, 5.99, 18.763], [9.079, 2.599, 21.913], [7.762, 9.231, 17.683], [9.094, 4.475, 22.967], [4.176, 3.923, 19.057], [5.482, 7.1, 19.868], [7.335, 6.656, 24.198], [3.755, 3.575, 21.175], [7.2, 1.116, 21.619], [5.583, 1.509, 23.644], [2.673, 2.166, 15.722], [9.128, 1.706, 20.008], [0.253, 3.057, 18.065], [9.208, 4.622, 16.726], [7.011, 7.476, 18.397], [3.826, 0.174, 23.477], [7.327, 0.173, 23.488], [5.582, 7.91, 24.063], [2.695, 10.252, 17.592], [3.772, 6.046, 20.511], [0.456, 6.152, 20.511], [2.448, 4.753, 18.533], [3.837, 9.096, 24.78], [4.365, 7.217, 18.153], [9.085, 1.505, 23.66], [1.685, 1.664, 17.482], [1.072, 8.956, 16.922], [7.51, 5.317, 17.935], [3.845, 5.468, 22.46], [7.377, 8.874, 15.719], [2.084, 1.509, 23.642], [5.483, 2.28, 19.841], [2.074, 7.002, 22.263], [7.271, 1.5, 19.274], [3.851, 1.07, 21.646], [0.32, 1.026, 21.726], [9.571, 8.299, 17.202], [2.031, 2.464, 21.787], [5.595, 4.482, 22.957], [6.15, 10.294, 18.796], [0.324, 0.171, 23.487], [5.576, 7.002, 22.257], [3.835, 6.654, 24.201], [1.495, 7.336, 18.187], [0.33, 9.091, 24.788], [0.287, 0.141, 17.89], [8.987, 2.609, 16.704], [7.324, 9.094, 24.788], [5.794, 5.141, 19.128], [2.094, 4.479, 22.958], [0.335, 6.65, 24.207], [7.36, 3.607, 21.391], [7.35, 5.466, 22.46], [0.34, 3.533, 21.429], [7.523, 3.249, 18.174], [1.823, 1.31, 19.787], [5.584, 9.574, 22.928], [10.482, 0.149, 19.87], [0.633, 8.795, 20.422], [0.426, 5.044, 17.97], [9.219, 7.417, 20.205], [5.606, 2.588, 21.909], [2.081, 7.905, 24.068], [4.572, 6.09, 14.86], [7.404, 6.475, 20.652], [3.83, 8.684, 20.249], [9.088, 6.998, 22.262], [9.078, 9.569, 22.942], [2.152, 7.447, 20.175], [4.794, 1.695, 15.95], [8.344, 9.073, 12.632], [4.87, 10.468, 14.211], [6.052, 8.462, 13.937], [3.618, 2.183, 18.16], [1.265, 3.367, 14.542], [9.472, 0.268, 13.988], [5.814, 3.735, 14.3], [4.719, 4.268, 16.719], [1.263, 5.331, 16.172], [8.77, 9.35, 19.601], [1.806, 7.818, 13.617], [8.12, 0.835, 17.471], [0.135, 1.862, 15.811], [9.066, 7.373, 15.213], [8.046, 2.572, 14.846], [3.222, 6.32, 16.741], [3.968, 0.213, 19.423]]}, "structure_after_r2SCAN": {"cell_angstrom": [10.5, 10.5, 30.0], "elements": "Si O Si O O O O Si Si Si O Si Si O O O O O Si O O O Si Si O O Si O O Si Si O Si O O O O O Si O O Si O O O O O Si Si O O O O Si Si O O O O O O Si Si O O O O Si O Si O O O Hf Hf O Hf Hf O Hf Hf O O O O O O O O O Hf Hf Hf O O O O O O O Hf Hf Hf Hf O O O O Hf O O O Hf O O Hf O O O O O Hf O O O O O Hf O O O O Hf O Hf Hf Hf Hf O O O O O Hf Pb O O Pb O Pb Pb O O O O Pb O O Pb O Ce Ce", "tags": "111110010000110110011101010101100001001110000101001011000001110010111011222111211211211111222111121211121212111112122212112122121112111112111221111111111111111111", "positions_angstrom": [[6.518, 6.91, 9.837], [6.773, 1.657, 12.381], [1.937, 4.369, 10.697], [3.09, 8.882, 12.192], [7.192, 0.634, 9.862], [4.228, 0.771, 6.158], [3.615, 0.023, 8.513], [10.224, 6.204, 10.266], [8.544, 1.323, 6.274], [1.654, 8.799, 6.779], [7.317, 7.693, 6.256], [6.32, 3.353, 6.31], [5.513, 4.643, 15.221], [7.32, 3.418, 10.057], [10.498, 6.438, 8.7], [6.728, 5.838, 11.057], [9.14, 5.055, 10.478], [3.289, 8.769, 6.609], [4.272, 9.977, 7.128], [5.25, 10.224, 11.433], [0.551, 1.162, 12.585], [2.612, 7.875, 15.411], [1.027, 1.058, 5.99], [5.925, 3.137, 9.297], [3.034, 5.487, 8.175], [5.145, 2.105, 10.263], [7.544, 6.204, 6.898], [9.81, 7.575, 10.971], [8.376, 9.32, 8.139], [4.001, 10.145, 12.518], [7.75, 4.577, 11.081], [3.107, 3.1, 7.285], [0.102, 6.146, 7.12], [7.594, 2.522, 5.726], [7.888, 10.376, 5.858], [7.868, 4.03, 12.594], [9.104, 5.886, 6.591], [1.35, 9.315, 8.32], [1.8, 1.452, 11.667], [9.363, 10.04, 10.309], [0.977, 5.608, 11.096], [2.081, 4.222, 7.82], [1.308, 1.248, 7.595], [0.946, 4.78, 6.812], [2.177, 1.953, 5.212], [1.918, 3.104, 11.659], [8.712, 1.345, 7.919], [6.118, 1.009, 11.015], [7.343, 9.203, 6.859], [6.665, 4.953, 6.318], [0.347, 8.82, 14.561], [1.139, 9.95, 5.732], [3.197, 1.046, 12.372], [4.098, 5.625, 9.388], [8.544, 0.18, 9.043], [5.803, 9.532, 7.25], [6.145, 2.661, 7.789], [0.892, 7.412, 6.47], [7.179, 6.339, 8.477], [6.888, 5.275, 15.784], [1.471, 3.783, 9.25], [7.151, 2.836, 13.454], [2.012, 0.276, 8.707], [4.918, 3.121, 5.474], [3.374, 5.112, 10.739], [10.025, 1.533, 5.63], [1.706, 0.848, 10.162], [8.654, 8.723, 11.066], [5.206, 4.532, 9.082], [3.613, 2.255, 5.984], [4.902, 7.028, 9.577], [7.279, 8.246, 10.288], [2.151, 9.187, 22.548], [9.157, 7.516, 23.679], [0.418, 5.079, 22.07], [9.282, 5.9, 18.329], [9.162, 2.222, 21.533], [7.728, 8.938, 17.324], [9.166, 4.09, 22.576], [4.193, 3.667, 18.7], [5.544, 6.794, 19.566], [7.407, 6.271, 23.807], [3.809, 3.227, 20.815], [7.239, 0.72, 21.22], [5.655, 1.124, 23.253], [2.613, 1.995, 15.4], [9.19, 1.348, 19.63], [0.295, 2.828, 17.785], [9.237, 4.363, 16.451], [6.883, 7.202, 18.009], [3.898, -0.212, 23.086], [7.399, -0.212, 23.097], [5.654, 7.524, 23.672], [2.731, 10.026, 17.158], [3.858, 5.678, 20.177], [0.55, 5.756, 20.076], [2.471, 4.584, 18.242], [3.909, 8.71, 24.389], [4.088, 6.992, 18.089], [9.157, 1.12, 23.269], [1.674, 1.411, 17.165], [1.09, 8.703, 16.525], [7.558, 5.076, 17.671], [3.918, 5.082, 22.069], [7.254, 8.58, 15.398], [2.156, 1.124, 23.251], [5.498, 1.959, 19.457], [2.146, 6.617, 21.872], [7.292, 1.176, 18.965], [3.922, 0.739, 21.278], [0.364, 0.663, 21.352], [9.539, 8.135, 16.728], [2.102, 2.103, 21.423], [5.668, 4.096, 22.566], [6.14, 9.983, 18.464], [0.396, -0.214, 23.096], [5.648, 6.616, 21.866], [3.907, 6.269, 23.81], [1.414, 7.092, 17.777], [0.403, 8.706, 24.397], [0.326, -0.163, 17.57], [9.02, 2.366, 16.523], [7.397, 8.709, 24.397], [5.8, 4.885, 18.766], [2.166, 4.094, 22.567], [0.408, 6.265, 23.816], [7.427, 3.209, 21.008], [7.422, 5.08, 22.068], [0.408, 3.162, 21.048], [7.583, 2.989, 17.944], [1.873, 0.952, 19.449], [5.656, 9.189, 22.537], [10.515, -0.238, 19.528], [0.7, 8.405, 20.047], [0.448, 4.851, 17.682], [9.383, 7.132, 19.889], [5.651, 2.216, 21.534], [2.153, 7.519, 23.677], [4.594, 5.805, 14.587], [7.506, 6.073, 20.226], [3.815, 8.451, 20.047], [9.16, 6.613, 21.871], [9.151, 9.183, 22.551], [2.321, 7.055, 19.696], [4.674, 1.329, 15.634], [8.257, 8.898, 12.596], [4.714, 10.052, 13.973], [5.969, 8.138, 13.664], [3.579, 1.94, 17.835], [1.11, 3.197, 14.294], [9.513, 0.128, 13.862], [5.773, 3.418, 14.131], [4.672, 4.028, 16.492], [1.271, 5.135, 15.883], [8.796, 9.0, 19.253], [1.847, 7.515, 13.292], [8.11, 0.536, 17.155], [0.115, 1.545, 15.575], [9.042, 7.186, 14.766], [8.088, 2.343, 14.656], [3.21, 6.075, 16.402], [3.978, -0.091, 19.062]]}, "run_times": ["melt and quench of 2 cells with the learned potential PET-MAD, 64 runs (162 atoms): 2,190 to 7,304 s each on 4 vCPUs (AMD EPYC, Intel Xeon).", "r²SCAN relaxation, 128 runs (162 atoms): 320 to 14,587 s each on 16 vCPUs (AMD EPYC, Intel Xeon).", "HSE06 single point, 3 runs (162 atoms): 591 to 923 s each on 16 vCPUs (AMD EPYC)."]}